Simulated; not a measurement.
{"formula": "Li2BeF4", "space_group": "R-3", "property": "relaxed structure and ground state", "method": {"name": "SCAN", "program": "VASP 6.6.1", "in_general": "The crystal is relaxed with density functional theory in VASP, a plane-wave PAW code, using SCAN, a meta-GGA functional, with spin. DFT starts from a learned potential's guess (PET-MAD or PET-OMat) where that lies near the starting structure, and from the starting structure too where the guess goes far. A few collinear magnetic orders are tried wherever a moment survives, and the relaxation keeps the starting symmetry unless such an order lowers it. All this is at 0 K, for perfectly ordered crystals, without zero-point energy, spin–orbit coupling, a Hubbard U or long-range dispersion forces. VASP gives the energies, forces and stresses, and our own optimiser moves the atoms and the cell, with the stress corrected for the finite cutoff."}, "structure": {"cell": {"a": 13.226, "c": 8.83}, "sites": [["Li", "18f", 0.0169, 0.2079, 0.0857], ["Li", "18f", 0.021, 0.2149, 0.419], ["Be", "18f", 0.0159, 0.2123, 0.7507], ["F", "18f", 0.0055, 0.3237, 0.7516], ["F", "18f", 0.0763, 0.2047, 0.8968], ["F", "18f", 0.0832, 0.2103, 0.6069], ["F", "18f", 0.1054, 0.2156, 0.2525]], "relaxed_in": "SCAN", "starting_structure": "a measured one from the Crystallography Open Database", "before_relaxation": {"space_group": "R-3", "cell": {"a": 13.29, "c": 8.91}, "sites": [["Li", "18f", 0.0163, 0.2073, 0.0849], ["Li", "18f", 0.0215, 0.2154, 0.4184], ["Be", "18f", 0.0155, 0.2117, 0.7507], ["F", "18f", 0.0059, 0.3232, 0.7514], ["F", "18f", 0.075, 0.2035, 0.8959], ["F", "18f", 0.0818, 0.2092, 0.6077], ["F", "18f", 0.1058, 0.2163, 0.2519]]}}, "values": {"volume_Å3_per_atom": 10.62, "density_g_per_cm3": 2.21, "formation_energy_eV_per_atom": -3.36, "band_gap_eV": 8.52, "least_direct_gap_eV": 8.52, "magnetic_order": "none"}, "measured": ["Measured at an unlisted temperature: a = 13.290 Å and c = 8.910 Å (Burns and Gordon, Acta Crystallographica 20, 135, 1966; COD 2310361). The relaxed volume is 1.9% smaller. In the measured cell, the relaxed fractional coordinates put every atom within 0.02 Å of its measured place."], "notes_on_the_results": {"notes": ["Relaxed Li₂BeF₄: space group R-3, 42 atoms in the primitive cell, 10.62 Å³ per atom, 2.21 g/cm³", "Neighbours: Li1 and Li2 have 4 F at 1.83 to 1.87 Å [LiF₄ tetrahedron, angles 104 to 117°]. Be has 4 F (2 at 1.55 and 2 at 1.56 Å) [BeF₄ tetrahedron]. F1, F2, F3 and F4 have 1 Be at 1.55 to 1.56 Å and 2 Li at 1.83 to 1.87 Å. The shortest Li–Be distance is 2.93 Å, Li–Li 2.94 Å and Be–Be 3.94 Å.", "Formation energy: −3.360 eV per atom, from bcc Li (space group Im-3m), hcp Be (space group P6_3/mmc) and F₂ molecules.", "Magnetism: no moments survive from a start with parallel spins.", "Band gap (SCAN): 8.52 eV, direct, at Γ. The valence bands are as high at a point near k = (0.07, 0, 0.27), to within 0.01 eV. Here k is in the reciprocal axes of the conventional cell."]}, "run_times": {"this_calculation": ["The learned potential PET-MAD, first guess at the structure, which DFT may not use (42 atoms): 11 s on 4 vCPUs (AMD EPYC).", "VASP, SCAN single point, 2 runs (42 atoms): 4.7 min (3×3×3 k-mesh, spin-polarised, light settings) and 5.4 min (54 k-points) on 16 vCPUs (Intel Xeon).", "The learned potential PET-OMat, finite-difference Hessian to precondition DFT's relaxation (42 atoms): 13 s on 4 vCPUs (AMD EPYC).", "VASP, SCAN relaxation (42 atoms, 3×3×3 k-mesh, 5 steps): 13 min on 16 vCPUs (Intel Xeon).", "VASP, SCAN single point with band energies (42 atoms, 3×3×3 k-mesh, bands at 69 k-points): 17 min on 16 vCPUs (Intel Xeon).", "Together these used 11 vCPU-hours."]}}